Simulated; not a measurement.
{"formula": "CsI", "space_group": "Pm-3m", "property": "the optical frequencies, with the atoms that move in each", "method": {"name": "lattice dynamics at Γ, starting from the crystal as relaxed in rev-vdW-DF2", "program": "VASP 6.6.1", "run_in": "rev-vdW-DF2", "as_run": ["VASP calculated the vibrations at Γ from displacements in rev-vdW-DF2, for the relaxed crystal."], "in_general": "The harmonic frequencies at the zone centre of the primitive cell are calculated in the ground state's own method and magnetic order, for a metal or an insulator. They leave out the longitudinal shift, anharmonicity and the rest of the zone, so they can't show that a crystal is stable. Against 15 or more crystals' measurements, r²SCAN's and HSE06's highest frequency was typically 2 or 3% off, more if soft. Our DFT code gives the force constants, or VASP the forces on displaced atoms, from which our own scripts take them. The scripts impose the crystal's symmetry and the acoustic sum rule, and find the modes."}, "notes": ["VASP calculated the vibrations at Γ from displacements in rev-vdW-DF2, for the relaxed crystal."], "structure": {"cell": {"a": 4.537}, "sites": [["Cs", "1a", 0, 0, 0], ["I", "1b", 0.5, 0.5, 0.5]], "relaxed_in": "rev-vdW-DF2", "starting_structure": "a measured one from the Crystallography Open Database"}, "values": {"lowest_optical_vibration_at_Γ_in_cm⁻¹": 63, "highest_vibration_at_Γ_without_the_longitudinal_shift_in_cm⁻¹": 63}, "notes_on_the_results": {"notes": ["Optical vibrations at Γ in cm⁻¹: 63 (×3). Its kinetic energy is 51% I and 49% Cs. In a polar crystal these are the transverse frequencies.", "Each element's frequency in cm⁻¹, if one of its atoms moved in every primitive cell, all in step, with the other atoms held, as a root mean square over sites and directions: Cs 44 and I 45. The root mean square of all the frequencies at Γ, with the three acoustic ones as zero, is 44 cm⁻¹."]}, "run_times": {"this_calculation": ["VASP, rev-vdW-DF2 forces in one displaced cell for Γ phonons, 2 runs (2 atoms, 5×5×5 k-mesh): 17 to 19 s each on 16 vCPUs."]}}